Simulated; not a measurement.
{"molecule": "MoOS", "what": "The cross section and rate for the ionisation of oxosulfidomolybdenum by electrons, with its polarisability, in the gas", "formula": "MoOS", "about": "Each species is calculated as one molecule in vacuum, in its lowest form found. Molecules are chosen to fill series, and some have never been made.", "series": ["The ions of MOS, in the gas", "The ions of MoOₙS, in the gas", "The ions of MoO₂₋ₙSₙ, in the gas", "The ions of MoOSₙ, in the gas"], "method": {"structure": "The lowest form found of the neutral, a triplet, from starts that the learned potential OrbMol-v2 proposed. It was relaxed in ωB97X-D3(BJ), in PySCF.", "cross_section": "The binary-encounter-Bethe (BEB) model of Kim and Rudd (Phys. Rev. A 50, 3954), a formula with no fitted constant, on the binding and kinetic energies of Hartree–Fock orbitals from PySCF 2.15.1. Those are in def2-TZVP. The level with the largest share (86%) of the orbital that ωB97X-D3(BJ)'s ion lacks is moved to ωB97M-V's vertical ionisation energy, as is any that lies above that, and the others keep Hartree–Fock's energies, which are often too deep. The rates depend strongly on those levels, so they're rougher than the peak. It's the total over all the ions that a collision gives, but leaves out excitation followed by autoionisation. Orbitals of like energies are listed together. Atoms beyond Ne have that basis uncontracted, and SBKJC core potentials, after Huo and Kim (Chem. Phys. Lett. 319, 576). Ionisation from those cores is left out.", "on_G₀W₀'s_levels": "The same sum, on ωB97X-D3(BJ)'s orbitals in that basis, with their binding energies from PySCF's G₀W₀ (density-fitted, by analytic continuation), and with no level moved. Each estimates a band of the photoelectron spectrum, without spin–orbit coupling, though beyond about 20 eV a real band often breaks up into satellites. Levels that DFT puts deeper than 40 eV only keep DFT's energies, and are marked so. A level's make-up is Löwdin's, in the free atoms' orbitals. Each spin has levels of its own, which only roughly stand for the ion's multiplets.", "dipole_and_polarisability": "ωB97M-V without its VV10 term, in PySCF, with all electrons in x2c-TZVPPall and diffuse functions. The polarisability is the electronic part alone, from the dipole in small static fields."}, "checks_against_measurements": ["On 1 measured peak cross section of a transition metal's compound, BEB on Hartree–Fock's levels is off by 0.30 Å² (2.0%), but that is too few to judge. BEB on G₀W₀'s levels is off by 9.7%.", "The rates, and the cross sections away from the peak, aren't checked.", "On 23 measured first photoelectron bands of transition metals' compounds (mostly closed shells), G₀W₀ is off by a mean of 0.25 eV (2.6%) and at most 0.7 eV, which passes the limit of 5% that was set beforehand. Their deeper levels aren't checked.", "On 16 measured polarisabilities (of hydrides, halides, three metallocenes and OsO4), ωB97M-V is off by a mean of 0.31 Å³ (3.6%), which passes the limit of 6% that was set beforehand, as do its trends. It had no case like this one, so this counts as unchecked."], "doubts": ["Some of these results are doubtful; see the notes after them."], "vertical_ionisation_energy_eV": {"ωB97M-V": 8.5, "PBE0-D3(BJ)": 8.54, "r²SCAN-D4": 8.47, "B2GP-PLYP-D3(BJ)": 8.8, "CCSD(T)": 8.35}, "Hartree–Fock_orbitals_[binding_eV,kinetic_eV,electrons]": [[9.1, 36.0, 1], [9.2, 29.6, 1, "moved to the ionisation energy"], [10.5, 33.8, 1], [11.3, 19.5, 1], [11.8, 27.9, 1], [12.6, 24.0, 1], [12.9, 42.3, 2], [13.5, 50.2, 1], [14.1, 52.3, 1], [15.2, 57.0, 2], [15.5, 66.2, 1], [15.8, 57.6, 1], [23.4, 15.8, 1], [25.7, 15.0, 1], [32.3, 81.2, 1], [34.2, 85.2, 1], [49.2, 50.9, 2], [51.8, 49.3, 1], [54.8, 49.5, 3], [81.7, 33.0, 1], [85.5, 32.5, 1], [560.0, 794.6, 2]], "BEB_cross_section_Å²": {"10 eV": 0.221, "12 eV": 0.727, "15 eV": 1.98, "20 eV": 4.17, "30 eV": 6.9, "50 eV": 8.94, "70 eV": 9.35, "100 eV": 9.08, "200 eV": 7.25, "500 eV": 4.3, "1000 eV": 2.62}, "its_peak": {"eV": 72, "Å²": 9.36}, "BEB_rate_coefficient_for_Maxwellian_electrons_m³_per_s": {"kT = 2 eV": {"with_the_methods'_highest_and_lowest_ionisation_energies": [3.6e-16, 4.1e-16]}, "kT = 3 eV": {"with_the_methods'_highest_and_lowest_ionisation_energies": [2.6e-15, 2.8e-15]}, "kT = 5 eV": {"with_the_methods'_highest_and_lowest_ionisation_energies": [1.5e-14]}, "kT = 10 eV": {"with_the_methods'_highest_and_lowest_ionisation_energies": [7.1e-14, 7.3e-14]}}, "on_G₀W₀'s_levels": {"G₀W₀_levels_[binding_eV,kinetic_eV,electrons,make-up]": [[8.4, 37.8, 1, "45% S 3p, 37% Mo 4d"], [8.9, 33.9, 1, "37% Mo 4d, 32% S 3p"], [9.6, 28.3, 2, "73% S 3p"], [9.9, 24.6, 1, "68% S 3p, 27% Mo 4d"], [10.7, 30.7, 1, "67% S 3p"], [10.8, 36.8, 1, "65% Mo 4d, 34% S 3p"], [11.1, 38.2, 1, "44% S 3p, 44% Mo 4d"], [13.0, 56.1, 1, "72% O 2p, 26% Mo 4d"], [13.3, 56.6, 4, "63% O 2p, 29% Mo 4d"], [13.6, 61.5, 1, "59% O 2p, 28% Mo 4d"], [20.1, 15.2, 2, "84% S 3s"], [27.9, 84.8, 2, "82% O 2s"], [45.7, 50.5, 2, "98% Mo 4p", "DFT's"], [47.6, 49.7, 4, "96% Mo 4p", "DFT's"], [74.0, 33.0, 2, "97% Mo 4s", "DFT's"], [523.8, 793.9, 2, "100% O 1s", "DFT's"]], "BEB_cross_section_Å²": {"10 eV": 0.303, "12 eV": 1.31, "15 eV": 3.1, "20 eV": 5.67, "30 eV": 8.81, "50 eV": 11.0, "70 eV": 11.3, "100 eV": 10.8, "200 eV": 8.5, "500 eV": 4.97, "1000 eV": 3.01}, "its_peak": {"eV": 68, "Å²": 11.3}, "BEB_rate_coefficient_for_Maxwellian_electrons_m³_per_s": {"kT = 2 eV": 6.2e-16, "kT = 3 eV": 4.1e-15, "kT = 5 eV": 2.2e-14, "kT = 10 eV": 9.5e-14}, "agreement": "Its first level, at 8.42 eV, is 1% below ωB97M-V's vertical ionisation energy. Its peak is 21% above that on Hartree–Fock's levels, and its rate at kT = 3 eV is 51% above theirs."}, "in_ωB97M-V": {"dipole_moment_D": 4.65, "mean_polarisability_Å³": 10.6}, "atoms_in_ωB97X-D3(BJ)_Å": "Mo 0.000 0.000 0.000; O -0.224 -1.639 0.182; S 1.687 0.811 0.972", "notes_on_the_results": {"doubts": ["Hartree–Fock's electronic state is only partly like DFT's, so the sum on its levels is rougher than usual.", "In the reference determinant of CCSD(T), MoOS⁺ at the neutral's structure is a mixture of spins (⟨S²⟩ is 1.18, against 0.75 for a pure doublet), which makes CCSD(T) and B2GP-PLYP-D3(BJ) less sure."]}, "run_times": ["ωB97X-D3(BJ) relaxations of a neutral species, with its vibrations, and its single points in four functionals and with spin–orbit coupling, and its ions at that structure, its Hartree–Fock orbitals and its dipole in small fields, in PySCF (3 atoms): 627 s on 4 vCPUs (AMD EPYC).", "ωB97X-D3(BJ) single points of a neutral and its cation, with the neutral's Hartree–Fock orbitals and G0W0 levels, in PySCF (3 atoms): 61 s on 4 vCPUs (Intel Xeon)."]}